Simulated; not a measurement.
{"formula": "Mg4Ag3Sn", "space_group": "R-3m", "property": "Bader charges", "method": {"name": "r²SCAN, with Bader's analysis of the density", "program": "our DFT code", "known_error": "In our tests on over 100 crystals, our DFT code's and VASP's mean charges of an element differed by 0.01 e in the median, and by about 0.3 e at most, in perchlorates, where our DFT code's match a calculation with all the electrons."}, "notes": ["Sites are numbered by element in the order of the structure's list, and are given only where an element's atoms differ by 0.05 e or more.", "A Bader charge is not an oxidation state: in a salt it's usually smaller, and in an alloy it also counts how the atoms share the space.", "Our own script averages the atoms' charges, and gives any maximum of the density on a bond between two like atoms of a non-metal or metalloid to those atoms.", "Electrons between the atoms, as in an electride, count as an atom's unless the density has a maximum there.", "The values leave out spin–orbit coupling."], "structure": {"cell": {"a": 4.753, "c": 23.711}, "sites": [["Mg", "6c", 0, 0, 0.1188], ["Mg", "6c", 0, 0, 0.3716], ["Ag", "3a", 0, 0, 0], ["Ag", "6c", 0, 0, 0.254], ["Sn", "3b", 0, 0, 0.5]], "relaxed_in": "r²SCAN", "starting_structure": "a calculated one from the Alexandria database"}, "values": {"mean_charges_e": {"Mg": 1.55, "Ag": -1.48, "Sn": -1.79}, "charges_of_unlike_sites_e": {"Ag1": -1.63, "Ag2": -1.4}, "mean_basin_volumes_Å3": {"Mg": 6.5, "Ag": 30.1, "Sn": 38.5}}, "ground_state": {"method": "r²SCAN", "program": "our DFT code", "energy_above_hull_meV_per_atom": 45, "magnetic_order": "none"}, "run_times": {"this_property": ["Our DFT code, r²SCAN single point with Bader charges (8 atoms, 784 k-points): 19 s on 4 vCPUs (AMD EPYC)."]}}